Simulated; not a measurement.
{"formula": "PbTiO3", "space_group": "P4mm", "property": "relaxed structure and ground state", "method": {"name": "revPBE+D3", "program": "dft", "in_general": "The crystal is relaxed with density functional theory in a plane-wave PAW code, using revPBE+D3, with spin. That is revPBE, a GGA functional, with the D3(BJ) correction for dispersion forces. DFT starts from a learned potential's guess (PET-MAD or PET-OMat) where that lies near the starting structure, and from the starting structure too where the guess goes far. A few collinear magnetic orders are tried wherever a moment survives, and the relaxation keeps the starting symmetry unless such an order lowers it. All this is at 0 K, for perfectly ordered crystals, without zero-point energy, spin–orbit coupling or a Hubbard U.", "caveats": ["Spin–orbit coupling, which is left out, may narrow this gap. In our tests on 186 insulators with lead, pooled over methods from PBE and r²SCAN to hybrids and G₀W₀, it took 0.3 eV off the gap in the median, and up to 1.4."]}, "structure": {"cell": {"a": 3.888, "c": 4.251}, "sites": [["Pb", "1a", 0, 0, 0], ["Ti", "1b", 0.5, 0.5, 0.4654], ["O", "1b", 0.5, 0.5, 0.8822], ["O", "2c", 0.5, 0, 0.3807]], "relaxed_in": "revPBE+D3", "starting_structure": "a measured one from the Crystallography Open Database", "before_relaxation": {"space_group": "P4mm", "cell": {"a": 3.899, "c": 4.15}, "sites": [["Pb", "1a", 0, 0, 0], ["Ti", "1b", 0.5, 0.5, 0.4618], ["O", "1b", 0.5, 0.5, 0.887], ["O", "2c", 0.5, 0, 0.385]]}}, "values": {"volume_Å3_per_atom": 12.85, "density_g_per_cm3": 7.83, "formation_energy_eV_per_atom": -2.261, "band_gap_eV": 1.83, "least_direct_gap_eV": 2.38, "magnetic_order": "none"}, "measured": ["Measured at 298 K: a = 3.899 Å and c = 4.150 Å (Yoshiasa et al., Acta Crystallographica B, 2016; COD 2107521). The relaxed volume is 1.9% larger. In the measured cell, the relaxed fractional coordinates put every atom within 0.03 Å of its measured place."], "notes_on_the_results": {"notes": ["Relaxed PbTiO₃: space group P4mm, 5 atoms in the primitive cell, 12.85 Å³ per atom, 7.83 g/cm³", "Neighbours: Pb has 8 O (4 at 2.53 and 4 at 2.79 Å) [4 more O at 3.27 Å]. Ti has 6 O (1 at 1.77, 4 at 1.98 and 1 at 2.48 Å) [TiO₆ octahedron, uneven bonds, angles 80 to 100°]. O1 has 2 Ti at 1.77 and 2.48 Å (180° apart) and 4 Pb at 2.79 Å. O2 has 2 Ti at 1.98 Å (159° apart) and 2 Pb at 2.53 Å. The shortest Pb–Ti distance is 3.39 Å, Pb–Pb 3.89 Å and Ti–Ti 3.89 Å.", "Formation energy: −2.261 eV per atom, from fcc Pb (space group Fm-3m), ω-Ti (space group P6/mmm; revPBE+D3 puts this form 19 meV per atom lower than hcp Ti) and O₂ molecules.", "Magnetism: no moments survive from a start with parallel spins.", "Band gap (revPBE+D3): 1.83 eV, indirect, from X to Z. The least direct gap is 2.38 eV, at Z. Spin–orbit coupling, which is left out, may narrow this gap. In our tests on 186 insulators with lead, pooled over methods from PBE and r²SCAN to hybrids and G₀W₀, it took 0.3 eV off the gap in the median, and up to 1.4."]}, "run_times": {"this_calculation": ["revPBE+D3 single point, 2 runs (5 atoms): 6 s (150 k-points, spin-polarised) and 7 s (588 k-points) on 4 vCPUs (Intel Xeon).", "revPBE+D3 relaxation (5 atoms, 150 k-points, 8 steps): 8 s on 4 vCPUs (Intel Xeon).", "revPBE+D3 single point with band energies, 2 runs (5 atoms, 150 k-points): 3 s (bands at 8 k-points) and 6 s (bands at 91 k-points) on 4 vCPUs (AMD EPYC).", "s-dftd3, D3 dispersion energies at several volumes (5 atoms): 1 s on 4 vCPUs (AMD EPYC).", "Together these used 2.1 vCPU-minutes."]}}